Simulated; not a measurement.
{"formula": "K2HfF6", "space_group": "Fm-3m", "property": "surface energy and band edges", "of": {"face": "(3 3 1)", "termination": "2 F, with KF at 0.90 Å beneath it as cut"}, "method": {"name": "r²SCAN on a slab", "program": "dft"}, "notes": ["The cut isn't flat, but goes round some atoms.", "The cut breaks 22.8 K–F (3.01 Å) bonds per nm², for the two new faces together.", "The slab is bare and stoichiometric. A learned potential (PET-OMat) chose its cut and starting positions, from which r²SCAN relaxed it, with its middle held.", "The values leave out spin–orbit coupling.", "The remaining notes are on the crystal's structure and ground state.", "A real form can lie above another if it is made at high pressure or temperature. DFT can also misrank two forms, as r²SCAN puts rutile above anatase, and hcp Co above bcc.", "The gap of a halide in r²SCAN is typically 25 to 35% too narrow, by our tests."], "caution": "Some of these results are doubtful; see the notes after them.", "values": {"surface_energy_J_per_m2": null, "ionisation_energy_eV": null, "electron_affinity_eV": null}, "structure": {"cell": {"a": 8.506}, "sites": [["K", "8c", 0.25, 0.25, 0.25], ["Hf", "4a", 0, 0, 0], ["F", "24e", 0.2342, 0, 0]], "relaxed_in": "r²SCAN", "starting_structure": "a calculated one from the Materials Project", "slab": {"atoms": 81, "thickness_A": 17.6, "surface_cell": {"a": 6.01, "b": 13.45, "gamma": 77.1}}}, "ground_state": {"method": "r²SCAN", "program": "dft", "energy_above_hull_meV_per_atom": 92, "magnetic_order": "none"}, "notes_on_the_results": {"notes": ["More than 3.5 Å below the face, neighbouring atoms move 2.4 Å against each other as the slab relaxes, so it may no longer be a piece of this crystal. So its figures are unreliable, and none is given as a value.", "The remaining notes are on the crystal's structure and ground state.", "The crystal lies 92 meV per atom above another structure of this formula, one from the Materials Project in space group C2/c."], "on_the_method": {"known_error": "None applies, since it gives no value."}}, "run_times": {"this_property": ["The learned potential PET-OMat, first guess at the structure, which DFT may not use (9 atoms): 8 s on 4 vCPUs (AMD EPYC).", "The learned potential PET-OMat, screening and relaxations of candidate slabs, 3 runs (at most 128 atoms): from 2.1 min (1 face) to 5.4 min (8 faces) on 16 vCPUs (Intel Xeon), summing to 10 min.", "r²SCAN relaxation in a fixed cell, 6 runs (cell with vacuum): from 10 s (27 atoms, 9 k-points, 5 steps) to 2.1 min (81 atoms, 9 k-points, 17 steps) on 16 vCPUs, summing to 4.0 min.", "r²SCAN single point, 8 runs: from 4 s (9 atoms, 80 k-points) to 33 s (36 atoms, 12 k-points, cell with vacuum) on 4 vCPUs, summing to 2.3 min.", "r²SCAN single point, 3 runs (cell with vacuum): from 31 s (54 atoms, 8 k-points) to 67 s (54 atoms, 12 k-points) on 16 vCPUs, summing to 2.4 min.", "r²SCAN single point with band energies, 3 runs (cell with vacuum): from 15 s (45 atoms, 16 k-points, bands at 7 k-points) to 3.2 min (81 atoms, 8 k-points, bands at 15 k-points) on 16 vCPUs, summing to 3.8 min.", "r²SCAN single point with band energies, 2 runs (9 atoms, bands at 1 k-point): 3 s (4×4×4 k-mesh) and 4 s (3×3×3 k-mesh) on 4 vCPUs (AMD EPYC).", "HSE06 single point (9 atoms, 3×3×3 k-mesh): 9 s on 16 vCPUs (Intel Xeon).", "HSE06 single point, 2 runs (4 k-points, cell with vacuum): 16 s (27 atoms) and 30 s (36 atoms) on 16 vCPUs (AMD EPYC).", "Together these used 5.8 vCPU-hours.", "These runs were for 3 cuts of its faces together."]}}